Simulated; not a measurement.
{"formula": "C24H34O6", "space_group": "C2", "property": "orbital make-up of the electronic states", "method": {"name": "r²SCAN+rVV10, with Löwdin's projections of the states", "program": "our DFT code", "known_error": "In our tests on 61 crystals, our DFT code and VASP agreed within 0.05 eV on a centre and 1 point on a share nine times in ten, but another choice of orbitals often changes a share by 10 to 60% of itself, and typically moves a centre by 0.1 eV, or by 0.3 for an early metal's d and 0.7 for a metal's p."}, "notes": ["Our DFT code projects the states on free atoms' orbitals, made orthogonal by Löwdin's method, and our own script averages over energy, so counts and shares are approximate.", "A shell's centre is the mean energy of the middle 80% of its filled states, over all its element's atoms, and its marks are the means around their 10% and 90% points. Its count includes its share of the bonds, so a formally empty shell has one too.", "What a shell has below the lowest energy that is counted, as in the 2s bands of N, O and F, is left out, so its count can be short.", "Energies are from the valence-band top, and states are counted down to −12 eV. A shell may have gaps between its marks, so its centre is a mean and needn't be a level. Weight in a distant band can pull a mark far out, and the centre too.", "The shares of the highest filled and the lowest empty state are means over any states that are degenerate with them. Those within 0.3 eV can differ, since a flatter band nearby can outweigh that state.", "The rest of the states lies in shells that aren't named, such as most elements' outer s, or in no orbital, as between the atoms.", "The remaining notes are on the crystal's structure and ground state.", "In a crystal of molecules, the gap in r²SCAN+rVV10 was typically 35 to 45% narrower than by G₀W₀ in our tests."], "structure": {"cell": {"a": 21.9, "b": 5.231, "c": 10.702, "beta": 116.99}, "sites": [["C", "4c", 0.0395, 0.0113, 0.0344], ["C", "4c", 0.0664, 0.0456, 0.9274], ["C", "4c", 0.0724, 0.3184, 0.7622], ["C", "4c", 0.0709, 0.7673, 0.1197], ["C", "4c", 0.1076, 0.5, 0.4721], ["C", "4c", 0.1476, 0.779, 0.2062], ["C", "4c", 0.1788, 0.9605, 0.3111], ["C", "4c", 0.1894, 0.6036, 0.1817], ["C", "4c", 0.2089, 0.298, 0.6361], ["C", "4c", 0.2245, 0.7718, 0.8712], ["C", "4c", 0.2499, 0.9709, 0.3892], ["C", "4c", 0.2397, 0.1102, 0.7406], ["H", "4c", 0.0611, 0.5133, 0.7217], ["H", "4c", 0.0475, 0.8922, 0.8481], ["H", "4c", 0.049, 0.1823, 0.675], ["H", "4c", 0.047, 0.7305, 0.1882], ["H", "4c", 0.057, 0.1759, 0.1054], ["H", "4c", 0.058, 0.6043, 0.0483], ["H", "4c", 0.0528, 0.4715, 0.4326], ["H", "4c", 0.1227, 0.0314, 0.9798], ["H", "4c", 0.1279, 0.287, 0.8104], ["H", "4c", 0.1206, 0.4942, 0.3848], ["H", "4c", 0.1229, 0.6854, 0.5248], ["H", "4c", 0.1478, 0.0966, 0.3338], ["H", "4c", 0.1652, 0.4602, 0.1008], ["H", "4c", 0.1812, 0.6713, 0.8716], ["H", "4c", 0.2273, 0.6158, 0.5307], ["H", "4c", 0.2416, 0.1357, 0.1443], ["H", "4c", 0.2473, 0.3699, 0.0284], ["O", "4c", 0.0467, 0.2869, 0.8607], ["O", "4c", 0.1393, 0.2956, 0.5676], ["O", "4c", 0.1958, 0.9481, 0.7585]], "relaxed_in": "r²SCAN+rVV10", "starting_structure": "a measured one from the Crystallography Open Database"}, "values": {"filled_shells": {"C 2p": {"electrons_per_atom": 2.8, "centre_eV": -5.37, "lower_mark_eV": -9.1, "upper_mark_eV": -1.8}, "H 1s": {"electrons_per_atom": 0.7, "centre_eV": -5.58, "lower_mark_eV": -9.9, "upper_mark_eV": -2.6}, "O 2p": {"electrons_per_atom": 4.2, "centre_eV": -4.58, "lower_mark_eV": -8.2, "upper_mark_eV": -1.0}}, "shares_within_0.3_eV_of_the_valence_band_top_percent": {"C 2p": 63, "O 2p": 30, "H 1s": 5, "the rest": 2}, "shares_within_0.3_eV_of_the_conduction_band_bottom_percent": {"C 2p": 83, "O 2p": 5, "H 1s": 3, "the rest": 10}, "shares_of_the_highest_filled_state_percent": {"C 2p": 64, "O 2p": 31, "H 1s": 4, "the rest": 2}, "shares_of_the_lowest_empty_state_percent": {"C 2p": 85, "O 2p": 4, "H 1s": 1, "the rest": 10}}, "ground_state": {"method": "r²SCAN+rVV10", "program": "our DFT code", "energy_above_hull_meV_per_atom": 192, "magnetic_order": "none"}, "notes_on_the_results": {"notes": ["The remaining notes are on the crystal's structure and ground state.", "Its volume ends 8% smaller than in the measured structure from which it began. The calculation leaves out thermal and zero-point expansion."]}, "run_times": {"this_property": ["Our DFT code, r²SCAN+rVV10 single point with density of states (64 atoms, 75 k-points, 726-point k-mesh for the density of states): 4.5 min on 16 vCPUs (AMD EPYC)."]}}